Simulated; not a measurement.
{"formula": "Rb3KTl4Cl8", "space_group": "R-3m", "property": "lattice thermal conductivity", "of": {"temperature_K": 600}, "method": {"name": "the phonons' Boltzmann equation with three-phonon, four-phonon and isotope scattering, and wave-like tunnelling between branches, on forces from r²SCAN+rVV10", "program": "The DFT code, phono3py 4.13 and FourPhonon 1.3, with our own scripts for the force constants", "known_error": "In our tests near 300 K, some in PBEsol, crystals that were too anharmonic for this method or had imaginary modes came out at 0.3 to 4 times the measured value."}, "notes": ["Rb and K are ordered here on sites with like surroundings, over which a real sample may mix them at random. The conductivity is the ordered model's. Scattering by disorder is left out, so the disordered alloy's may be several times lower, above all where it mixes unlike masses.", "An element's sites are numbered in the order in which the structure lists them.", "Wavevectors q are in the reciprocal axes of the conventional cell.", "The vibrations are calculated without spin–orbit coupling, which can shift them with such heavy atoms.", "The remaining notes are on the crystal's structure and ground state.", "Without spin–orbit coupling, the gap in r²SCAN+rVV10 of a halide of Tl or Pb is typically about 10% too narrow.", "With spin–orbit coupling a gap in r²SCAN+rVV10 is usually too narrow, so it needn't be nearer the real one than the gap without."], "caution": "Some of these results are doubtful; see the notes after them.", "values": {"conductivity_W_per_m_K": null}, "structure": {"cell": {"a": 9.075, "c": 22.265}, "sites": [["Rb", "9d", 0.5, 0, 0.5], ["K", "3b", 0, 0, 0.5], ["Tl", "3a", 0, 0, 0], ["Tl", "9e", 0.5, 0, 0], ["Cl", "6c", 0, 0, 0.2513], ["Cl", "18h", 0.1637, 0.8363, 0.5831]], "relaxed_in": "r²SCAN+rVV10", "starting_structure": "a calculated one from the Alexandria database"}, "ground_state": {"method": "r²SCAN+rVV10", "program": "dft", "energy_above_hull_meV_per_atom": 26, "magnetic_order": "none"}, "notes_on_the_results": {"notes": ["The conductivity isn't settled, since in displacements as large as thermal motion's at 600 K the cubic forces are 51.7% of the harmonic ones, and we trust force constants of the lattice at rest only up to 30%. The fitted force constants give no imaginary phonon.", "Its phonons' widths are on average 32.1% of their frequencies, counting none as over 100%, where we trust this perturbation theory only up to 8%. Without four-phonon scattering, whose calculated rates are unsure once they are so high, the mean width would be 17.9%. The solution itself came to 0.47 W/(m K), as a mean over directions. That and the figures below may be far off, and count as no values. In our tests, crystals that were too anharmonic mostly came out at 0.4 to 0.9 times their measured conductivities, but CuI at 4 times. The force constants were fitted to the forces in 84 randomly displaced supercells, with Born charges found by perturbation theory with r²SCAN.", "By direction, the solution came to 0.46 W/(m K) in the plane of a and b, and 0.50 along c.", "The heat capacity is 1.25 MJ/(m³ K). In displacements as large as classical thermal motion's, the cubic forces are 52% of the harmonic ones. The strongest bonds set that figure, which says little of a loosely held atom. Over all the modes, most of which carry little heat, the phonons' widths are on average 32.1% of their frequencies, and would be 17.9% without four-phonon scattering. Four-phonon collisions make 28% of the scattering of those that carry the heat.", "Half of the heat is carried by phonons below 21 cm⁻¹, and nine tenths below 61, in a spectrum that reaches 182. Half is carried by free paths of over 3.9 nm, in modes that hold 1.8% of the heat capacity. Half is carried by phonons that are faster than 1.4 km/s, and half by those that live longer than 2.6 ps. These medians follow whichever modes still carry the heat, so more scattering can raise them.", "By frequency, in steps of 20 cm⁻¹ from zero, the shares of the heat are 44, 40, 6, 3, 1 and 3%, with 2% above 120. By branch, counted from the lowest at each wavevector, the first 6 carry 33, 19, 12, 6, 4 and 3%, and the other 42 together 23%.", "These are the 8 modes with the largest shares of the heat on this mesh of 441 wavevectors, each with its number of equivalent wavevectors, its frequency, speed and lifetime, and their joint share: branch 1 at q = (1/7, 0, 1/3), ×6, 9 cm⁻¹, 2.5 km/s, 7.6 ps, 3.4%; branch 2 at q = (1/7, 0, 0), ×6, 10 cm⁻¹, 2.3 km/s, 7.2 ps, 3.2%; branch 3 at q = (1/7, 0, 0), ×6, 17 cm⁻¹, 3.1 km/s, 3.5 ps, 2.9%; branch 1 at q = (1/7, 1/7, 1/3), ×12, 12 cm⁻¹, 2.3 km/s, 4.7 ps, 2.9%; branch 1 at q = (1/7, 0, 0), ×6, 8 cm⁻¹, 2.0 km/s, 6.8 ps, 2.2%; branch 2 at q = (1/7, 1/7, 1/3), ×12, 17 cm⁻¹, 2.5 km/s, 2.9 ps, 2.1%; branch 1 at q = (2/7, 1/7, 0), ×12, 15 cm⁻¹, 1.9 km/s, 5.3 ps, 1.9%; branch 2 at q = (0, 1/7, 1/3), ×6, 6 cm⁻¹, 0.98 km/s, 28 ps, 1.9%. The modes nearest Γ also stand for the longer waves that the mesh misses, so their shares, and those of the lowest frequencies, depend on the mesh. The four-phonon rates are sampled at random, so the lifetime and share of a mode that is scattered mostly that way can be far off.", "It would be 22% higher without four-phonon scattering, the same with one isotope of each element, and the same by relaxation times. Tunnelling between modes gives 50% of it, or 0.24 W/(m K), which is left out of the shares of the heat above. Our own correction for the longest sound waves, which phono3py's mesh samples poorly, gives 4% of the conductivity. In grains of 100 nm, whose walls scatter every phonon, it is 0.46 W/(m K), or 98% as much. That includes 0.24 W/(m K) of tunnelling, which was calculated again with the walls' scattering added to the modes' widths. Of the heat in those grains, tunnelling aside, half is carried below 22 cm⁻¹ and nine tenths below 63, and the lowest three branches carry 62%. With tunnelling, the conductivity within such a grain is 0.45 W/(m K) along a, 0.45 along b and 0.48 along c. Tunnelling isn't calculated again for the mean values without four-phonon scattering and with one isotope of each element, but is held at 0.24 W/(m K).", "By the fitted force constants, the lowest optical mode at Γ is 22 cm⁻¹, with 49% of its kinetic energy on Tl (27% on Tl2 and 22% on Tl1), 25% on Cl (15% on Cl2 and 10% on Cl1) and 25% on Rb; and the lowest mode of the waves that double the cell, at q = (0, 1/2, 1), is 18 cm⁻¹, with 59% of its kinetic energy on Tl (59% on Tl2), 22% on Rb and 19% on Cl (10% on Cl1). Under 40 cm⁻¹ the fit can be off by tens of cm⁻¹, and can hide a weak instability. A mode can be low because its atoms are heavy, so these shares needn't show which atom is held most loosely.", "At 600 K its phonons are strongly damped. Heat then also shifts their frequencies, which is left out, and can change the value by a third or more. This cell is nearly made up of copies of a smaller one, whose branches it folds together, so tunnelling's share isn't settled. In our test, on structures that a learned potential relaxed and with its forces, practically pure MgO, Si and AlN in cells of 16 to 64 atoms got 11 to 25% less conductivity than in their own cells, and up to 22% of it counted as tunnelling, against under 1%.", "A separate calculation of its harmonic spectrum, by frozen waves, found no imaginary mode at its own wavevectors."]}, "run_times": {"this_property": ["Drawing of randomly displaced supercells: 1 s on 4 vCPUs (AMD EPYC).", "r²SCAN+rVV10 single point, 82 runs: from 5 s (48 atoms, 4 k-points) to 63 s (80 atoms, 4 k-points) on 16 vCPUs, summing to 24 min.", "r²SCAN+rVV10 single point, 6 runs (48 atoms, 2 k-points): 9 to 11 s each on 4 vCPUs (AMD EPYC), summing to 61 s.", "r²SCAN DFPT permittivity and Born charges with their ground state (16 atoms, 16 k-points, further k-points of its own for the field's response): 11 s on 16 vCPUs (AMD EPYC).", "phono3py and FourPhonon, phonon Boltzmann transport with three-phonon scattering and randomly sampled four-phonon processes, after a fit of force constants to given forces (16 atoms, 441 three-phonon q-points): 3.2 min on 16 vCPUs (AMD EPYC).", "Together these used 7.4 vCPU-hours."]}}